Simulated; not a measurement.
{"formula": "ScCrSi", "space_group": "Pnma", "property": "magnetocrystalline anisotropy and orbital moments", "method": {"name": "r²SCAN with spin–orbit coupling, in the projected form, by second variation, summed by tetrahedra, without the spins' canting", "program": "dft", "known_error": "On 20 ferromagnetic metals in our tests, given their measured structures and orders, it had the measured easy direction for 16 and the anisotropy constant within a factor of two for 10, but another order can reverse its sign. r²SCAN has no unique form for spins that can tilt. On 60 random magnets with small cells, in the DFT code but with smearing, older PAW data and coarser k-meshes, the spin–orbit part in its multicollinear form, which we trust less, differed from the projected form's by a median of 21%, and had the other sign for 6."}, "notes": ["In the calculated order, spins are opposed in all of the Cr–Cr pairs at 2.73 Å and in none at 3.91 Å. The real crystal's pattern can be another.", "The anisotropy is for 0 K, and includes the dipolar energy. We haven't tested the orbital moments against measurements.", "The remaining notes are on the crystal's structure and ground state.", "r²SCAN puts the magnetic metals Cr, Fe and Co too low in energy beside many of their compounds, so one that has been made can seem unstable, most of all where that element is among its competing phases.", "r²SCAN can give a metal moments that are too large, or that the real one lacks, and can choose the wrong order.", "r²SCAN's large moments on Cr made several metals' volumes over 5% too large in our tests."], "structure": {"cell": {"a": 6.71, "b": 3.908, "c": 7.79}, "sites": [["Sc", "4c", 0.0356, 0.25, 0.1795], ["Cr", "4c", 0.1269, 0.25, 0.5556], ["Si", "4c", 0.2567, 0.25, 0.8704]], "relaxed_in": "r²SCAN", "starting_structure": "a calculated one from the Alexandria database"}, "values": {"anisotropy_constant_MJ_per_m3": 0.19, "anisotropy_energy_meV_per_magnetic_atom": 0.062, "easy_axis": "b", "hard_axis": "a", "direction_is_clear_of_the_k_point_error": true, "orbital_moments_μB": {"spins along b": {"Cr": -0.014}, "spins along c": {"Cr": -0.011}}}, "ground_state": {"method": "r²SCAN", "program": "dft", "energy_above_hull_meV_per_atom": 20, "magnetic_order": "antiferromagnetic"}, "notes_on_the_results": {"notes": ["Spin–orbit coupling is added to the collinear state by second variation. In r²SCAN the spin moments within atomic spheres are Cr ±3.09 μB.", "The easiest direction is b. Spins along c cost 0.062 meV per magnetic atom more, and along a, the hardest, 0.077. The barrier between the first two is K = 0.193 MJ/m³, to within about 0.038 from the k-points and how they are summed.", "In meV per magnetic atom, the energy along c less that along b is made of +0.067 from spin–orbit coupling in second variation with smearing, +0.001 from removing the smearing and −0.006 from the dipolar fields between the atoms (without a sample's shape). Half the change in each element's spin–orbit energy is Sc +0.006, Cr +0.060, Si +0.002. That splits what two elements cause together equally between them, and would add up to the first part if second order were exact.", "Orbital moments are means over a site's atoms, projected on orthogonalised (Löwdin) atomic orbitals, in second variation, and positive where parallel to the atom's spin.", "The dipolar part is summed over the spin density of the run without spin–orbit coupling. It leaves out each atom's field on itself, taking an atom to be all the points that lie nearest to it. With touching spheres as the atoms, it would be −0.007 meV per magnetic atom, in place of −0.006.", "In its projected form, r²SCAN sees the spin density only along the direction that is being tested, so a tilt of the spins away from that direction has no exchange field. Symmetry lets the spins cant when they lie along some of these directions. The projected form leaves out the energy of that canting, which can exceed the whole anisotropy, and reverse its sign.", "The finest k-mesh has 2,000 points. The directions' energies are summed on it by tetrahedra, which have no smearing but converge more slowly with the k-mesh. The density, the spin and orbital moments and the elements' shares have a Gaussian smearing of 0.1 eV. The PAW data and the cutoff, of 528 eV, are the defaults of the DFT code.", "The remaining notes are on the crystal's structure and ground state.", "The crystal lies 20 meV per atom above another structure of this formula, one from our own calculations in space group P4/nmm."]}, "run_times": {"this_property": ["r²SCAN single point (12 atoms, 250 k-points, spin-polarised): 59 s on 4 vCPUs (Intel Xeon).", "NumPy and SciPy, dipolar sum over the spin density: 8 s on 4 vCPUs (Intel Xeon).", "r²SCAN single point with force-theorem magnetic anisotropy, continued from the converged state (12 atoms, 250 k-points, 2,000-point k-mesh for the non-self-consistent bands, spin-polarised): 10 min on 4 vCPUs (Intel Xeon).", "Together these used 46 vCPU-minutes."]}}